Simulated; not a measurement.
{"formula": "SrSeO3", "space_group": "P2_1/c", "property": "point defect", "of": {"defect": "interstitial Sr"}, "method": {"name": "r²SCAN+rVV10 supercell at one k-point, searched from several starting structures in PBEsol, corrected for its size, and set against HSE06's band edges", "program": "VASP 6.6.1, with our DFT code for the band edges and the permittivity, and pydefect 0.10.1 for the correction"}, "notes": ["Charges from +2 to 0 were calculated, in a supercell of 80 atoms whose images lie 11.4 Å apart. There, at one mean-value k-point, away from Γ, VASP relaxed six defect structures with PBEsol, and then, with r²SCAN+rVV10, the best at each charge that the defect held. A relaxation stops, often at its first step in the second functional, once it is predicted to gain under 4 meV more in the first or 8 meV in the second, and that gain is counted. One that runs out of steps may have up to 50 meV left. The size correction (after Kumagai and Oba) uses a static permittivity of 9.1 to 16.7 by axis.", "Only its likeliest places were calculated, so a lower one may have been missed. Only the nearest neighbours are listed, so longer bonds may be left out.", "The remaining notes are on the crystal's structure and ground state.", "The gap in r²SCAN+rVV10 is typically 20 to 30% too narrow, by our tests."], "caution": "Some of these results are doubtful; see the notes after them.", "structure": {"cell": {"a": 5.706, "b": 6.486, "c": 8.132, "beta": 95.38}, "sites": [["Sr", "4e", 0.1454, 0.215, 0.1746], ["Se", "4e", 0.3424, 0.6927, 0.0823], ["O", "4e", 0.0966, 0.6584, 0.5973], ["O", "4e", 0.3539, -0.0628, 0.7657], ["O", "4e", 0.2296, 0.5087, 0.9479]], "relaxed_in": "r²SCAN+rVV10", "starting_structure": "a calculated one from the Alexandria database"}, "values": {"stable_charges": null, "transition_levels": null, "formation_energy_with_fermi_level_at_valence_band_top_eV": null, "formation_energy_with_fermi_level_in_mid_gap_eV": null}, "ground_state": {"method": "r²SCAN+rVV10", "program": "our DFT code", "energy_above_hull_meV_per_atom": 71, "magnetic_order": "none"}, "notes_on_the_results": {"notes": ["The band edges are HSE06's, by our DFT code, 5.9 eV apart. Aligned by the mean electrostatic potential, HSE06's valence-band top lies 0.63 eV below r²SCAN+rVV10's, and its conduction-band bottom 0.45 eV above r²SCAN+rVV10's, whose gap is 4.81 eV with the supercell's settings. Unless it is said below, a deep level stays put while those edges move, so its depth changes by that edge's shift.", "The defect's levels aren't settled, since at a charge of +1 and 0 the whole cell rearranged. Started from the same rearrangement, the perfect supercell gains nothing that matters in PBEsol, so the rearrangement is the defect's own, and reaches too far for this cell.", "The study goes on without counting those runs of the defect, so none of the numbers below is settled. That leaves no calculated state at a charge of +1 and 0, though one there may be stable. It may lie far lower, so any formation energy below may be far too high, and any charge beyond those that were calculated is a guess. As the Fermi level rises through the gap, the defect's charge goes from +2 to +1, then 0. (+2/+1) isn't settled: at a charge of +1, a state that holds its electron may be missing. (+1/0) isn't settled: at a charge of +1, a state that holds its electron may be missing. It isn't known whether the defect can turn negative.", "At a charge of +2, it has 6 O at 2.37 to 2.72 Å, and one Sr atom has moved 1.2 Å away from it.", "Formation energy, not settled: 4.25 eV with the Fermi level in mid-gap (−1.64 eV at the valence-band top and 9.68 eV or less at the conduction-band bottom), under the conditions of growth that favour the defect most, with a chemical potential, counted from the element at 0 K, of −4.28 eV for Sr, in equilibrium with solid SrSe from the Materials Project and solid SrO from the Materials Project. Under the conditions that favour it least, it costs 1.59 eV more. Where the energy is below zero, the defect would form until it had moved the Fermi level.", "At a charge of +2, +1 and 0 at least one starting structure didn't settle, or rearranged the whole cell, and is left out. Not every starting structure settled in the search for a distortion that traps an electron at a charge of +2, so a lower state at a charge of +1 may have been missed.", "These further numbers aren't settled. States at a charge of +1 and 0 aren't counted, since the whole cell rearranged. If they are counted, then by r²SCAN+rVV10's own states, at +2, +1 and 0, the metastable (+1/0) lies 2.06 eV above the valence-band top, (+2/0) lies 2.81 eV below the conduction-band bottom, the metastable (+2/+1) lies 1.78 eV below the conduction-band bottom and the uncounted state at a charge of +1 misses being stable by 1.02 eV.", "The remaining notes are on the crystal's structure and ground state.", "The crystal's relaxation moved far from the starting structure.", "The crystal's strongest bonds, judged by their lengths, formed layers before its relaxation, and now form a three-dimensional network.", "The crystal lies 71 meV per atom above another structure of this formula, a measured one (COD 2213989) in space group P2_1/m."], "on_the_method": {"known_error": "This sort of defect wasn't checked systematically, but donors' levels deeper than 0.1 eV were 0.4 eV from measured ones on average, and anion vacancies' 0.6 eV; formation energies were 0.5 eV off for Schottky and Frenkel pairs, nearly all in halides, and a like calculation of neutral oxygen vacancies was 0.8 eV off."}}, "run_times": {"this_property": ["Our DFT code, r²SCAN single point (20 atoms, 36 k-points): 25 s on 4 vCPUs (Intel Xeon).", "Our DFT code, r²SCAN single point (20 atoms, 126 k-points): 17 s on 16 vCPUs (Intel Xeon).", "Our DFT code, r²SCAN single point with band energies (20 atoms, 36 k-points, bands at 94 k-points): 16 s on 16 vCPUs (Intel Xeon).", "Our DFT code, r²SCAN single point with band energies, 2 runs (20 atoms): 23 s (60 k-points, bands at 4 k-points) and 28 s (36 k-points, bands at 10 k-points) on 4 vCPUs (Intel Xeon).", "Our DFT code, HSE06 single point (20 atoms, 24 k-points): 51 s on 16 vCPUs (Intel Xeon).", "Our DFT code, r²SCAN DFPT Γ-point phonons, permittivity and Born charges with their ground state (20 atoms, 36 k-points, further k-points of its own for the field's response): 45 s on 16 vCPUs (Intel Xeon).", "pydefect, finite-size charge corrections, 10 runs: 1 to 4 s each on 4 vCPUs (AMD EPYC), summing to 23 s.", "Its runs, timed or not, include those on the perfect crystal, and any on an element, but not those behind its hull of competing phases."]}}